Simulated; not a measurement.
{"formula": "Sc6RuPd", "space_group": "I4/mmm", "property": "relaxed structure and formation energy", "method": {"name": "r²SCAN", "program": "dft", "known_error": "On alloys and other crystals with few anions or none in our tests, it missed measured formation enthalpies by 0.05 eV per atom and volumes by 1.5% on average. Its competing phases and elements may have used any of our builds. Put on one zero, their energies agreed within 0.13 meV per atom in nine of ten, but about one magnetic run in fifty ended in another state."}, "notes": ["A learned potential took the relaxation's first steps, and DFT finished it. No distortion of lower symmetry was looked for, except any that an order of spins or orbitals brings, so the crystal may be unstable against one.", "The hull is built from a list of measured and predicted phases of these elements, in the same method. Most of those were relaxed by a learned potential and then loosely by DFT, which in a few left the potential's cell as it was.", "In our tests the cohesive energies of 22 transition metals missed by 0.4 eV per atom on average, and a compound carries its elements' errors in proportion.", "The states at the Fermi level are averaged over about 0.1 eV.", "A label such as Sc1 counts that element's sites, in the structure's order.", "The formation energy is relative to hcp Sc (ferromagnetic in r²SCAN, unlike the real metal; the moments lower that metal by about 40 meV per Sc atom), hcp Ru and fcc Pd (ferromagnetic in r²SCAN, unlike the real metal; the moments lower that metal by about 10 meV per Pd atom).", "Our list of phases has no other structure of this formula, so none was compared.", "r²SCAN can give a metal moments that are too large, or that the real one lacks, and can choose the wrong order."], "values": {"formation_energy_eV_per_atom": -0.367, "energy_above_hull_meV_per_atom": 74, "cohesive_energy_eV_per_atom": 4.69, "band_gap_eV": 0.0, "states_at_fermi_level_per_eV_per_atom": 0.67, "unenhanced_sommerfeld_coefficient_mJ_per_K2_per_mol_of_atoms": 1.59, "density_g_per_cm3": 4.68, "volume_Å3_per_atom": 21.15, "magnetic_order": "ferromagnetic", "kind_of_order_is_decided_in_this_method": true, "net_moment_μB_per_formula_unit": 3.62, "dimensions_of_bonding": 3, "is_polar": false, "nearest_neighbours_Å": {"Sc–Pd": 2.8, "Sc–Ru": 2.8, "Sc–Sc": 3.11}, "neighbours": {"Sc1": "12 Sc (4 at 3.26, 4 at 3.30 and 4 at 3.34 Å)", "Sc2": "2 Ru at 2.80 Å, 2 Pd at 2.80 Å and 9 Sc at 3.11 to 3.34 Å", "Ru": "8 Sc at 2.80 Å [cube]", "Pd": "8 Sc at 2.80 Å [cube]"}, "shortest_distances_of_other_pairs_Å": {"Ru–Pd": 3.3}, "lowest_mixture_of_other_formulas": [{"formula": "Sc11Ru4", "space_group": "Fm-3m", "share_of_atoms": 0.469, "formation_energy_eV_per_atom": -0.411, "structure_is_from": "the Materials Project"}, {"formula": "Sc2Pd", "space_group": "Fd-3m", "share_of_atoms": 0.375, "formation_energy_eV_per_atom": -0.662, "structure_is_from": "the Materials Project"}, {"formula": "Sc", "share_of_atoms": 0.156}], "energy_above_that_mixture_meV_per_atom": 74}, "structure": {"cell": {"a": 4.663, "c": 15.563}, "sites": [["Sc", "4e", 0, 0, 0.2465], ["Sc", "8g", 0, 0.5, 0.0999], ["Ru", "2a", 0, 0, 0], ["Pd", "2b", 0, 0, 0.5]], "relaxed_in": "r²SCAN", "before_relaxation": {"source": "a calculated one from the Alexandria database", "space_group": "I4/mmm", "cell": {"a": 4.65, "c": 15.68}, "sites": [["Sc", "4e", 0, 0, 0.2469], ["Sc", "8g", 0, 0.5, 0.1001], ["Ru", "2a", 0, 0, 0], ["Pd", "2b", 0, 0, 0.5]]}}, "run_times": {"relaxation_and_ground_state": ["The learned potential PET-MAD, first guess at the structure, which DFT may not use (8 atoms): 11 s on 4 vCPUs (AMD EPYC).", "r²SCAN single point, 4 runs (8 atoms): from 18 s (288 k-points, light settings) to 76 s (512 k-points, spin-polarised) on 4 vCPUs (Intel Xeon), summing to 2.5 min.", "r²SCAN single point, 8 runs (spin-polarised): from 14 s (16 atoms, 144 k-points, light settings) to 3.5 min (32 atoms, 128 k-points) on 16 vCPUs (Intel Xeon), summing to 8.4 min.", "r²SCAN relaxation, 2 runs (spin-polarised): 16 s (8 atoms, 243 k-points, 6 steps) and 38 s (16 atoms, 128 k-points, 5 steps) on 16 vCPUs (Intel Xeon).", "r²SCAN single point (8 atoms, 288 k-points, spin-polarised, light settings): 4.9 min on 4 vCPUs (Intel Xeon).", "r²SCAN single point (16 atoms, 144 k-points, spin-polarised, light settings): 47 s on 16 vCPUs (Intel Xeon).", "r²SCAN single point with band energies (8 atoms, 512 k-points, bands at 128 k-points, spin-polarised): 21 s on 16 vCPUs (Intel Xeon).", "Together these used 3.3 vCPU-hours."]}}